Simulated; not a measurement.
{"formula": "C28H20Br2HgN8O2", "space_group": "P-1", "property": "relaxed structure and formation energy", "method": {"name": "r²SCAN+rVV10", "program": "dft", "known_error": "On molecular and organic crystals with hydrogen in our tests, none with a Hubbard U, it put 14 formation energies 0.1 eV per atom below their measured enthalpies, and made volumes 5% too small, on average. Its competing phases and elements may have used any of our builds. Put on one zero, their energies agreed within 0.13 meV per atom in nine of ten, but about one magnetic run in fifty ended in another state."}, "notes": ["The values with spin–orbit coupling rest on a further run, with no atom moved. All the others leave it out.", "The hull is built from a list of measured and predicted phases of these elements, in the same method. Most of those were relaxed by a learned potential and then loosely by DFT, which in a few left the potential's cell as it was.", "The formation energy leaves out zero-point energy, which matters with so much hydrogen, and in our tests those of compounds rich in N–H bonds lay 0.06 to 0.19 eV per atom below their measured enthalpies.", "An organic compound can lie far above the hull and still keep, since its bonds change only over high barriers.", "The groups are judged by their atoms' distances, and leave out bonds to metals.", "A label such as C1 counts that element's sites, in the structure's order.", "Our list of phases has no other structure of this formula, so none was compared.", "The gap in r²SCAN+rVV10 is typically 20 to 30% too narrow, by our tests."], "caution": "Some of these results are doubtful; see the notes after them.", "values": {"formation_energy_eV_per_atom": -0.071, "energy_above_hull_meV_per_atom": 231, "cohesive_energy_eV_per_atom": 5.16, "band_gap_eV": 1.83, "gap_is_direct": true, "least_direct_gap_eV": 1.83, "density_g_per_cm3": 2.24, "volume_Å3_per_atom": 10.46, "magnetic_order": "none", "formation_energy_with_spin_orbit_eV_per_atom": -0.071, "band_gap_with_spin_orbit_eV": 1.83, "least_direct_gap_with_spin_orbit_eV": 1.83, "covalent_groups_of_non_metals_per_formula_unit": {"C14H10N4O": 2}, "dimensions_of_bonding": 1, "is_polar": false, "nearest_neighbours_Å": {"N–H": 1.02, "C–H": 1.08, "C–O": 1.23, "C–N": 1.32, "C–C": 1.37, "Hg–N": 2.56, "Hg–Br": 2.63}, "neighbours": {"Hg": "2 N at 2.56 Å and 4 Br (2 at 2.63 and 2 at 2.93 Å)", "C1 and C6": "1 N at 1.34 to 1.36 Å and 2 C at 1.39 to 1.50 Å", "C2, C8, C9, C10, C12 and C13": "1 H at 1.08 to 1.09 Å and 2 C at 1.37 to 1.41 Å (C–C–C 118 to 121°)", "C3": "3 C (2 at 1.41 and 1 at 1.43 Å)", "C4": "2 N at 1.32 and 1.40 Å and 1 C at 1.41 Å", "C5, C11 and C14": "1 H at 1.08 to 1.09 Å, 1 N at 1.33 Å and 1 C at 1.39 to 1.40 Å (N–C–C 120 to 121°)", "C7": "1 O at 1.23 Å, 1 N at 1.36 Å and 1 C at 1.50 Å", "O": "1 C at 1.23 Å", "N1": "1 H at 1.02 Å and 2 C at 1.36 and 1.40 Å (C–N–C 129°)", "N2": "2 C at 1.33 Å (118° apart) and 1 Hg at 2.56 Å", "N3 and N4": "2 C at 1.32 to 1.36 Å (117 to 118° apart)", "H1": "1 N at 1.02 Å, facing 1 N at 3.05 Å (N–H···N 122°, beyond van der Waals contact), with 1 N to the side at 2.22 Å (N–H···N 108°)", "H2, H3, H4, H5, H6, H7, H8, H9 and H10": "1 C at 1.08 to 1.09 Å", "Br": "2 Hg at 2.63 and 2.93 Å (86° apart)"}, "shortest_distances_of_other_pairs_Å": {"Hg–Hg": 3.8}, "lowest_mixture_of_other_formulas": [{"formula": "C", "share_of_atoms": 0.418}, {"formula": "NH4Br", "space_group": "P-43m", "share_of_atoms": 0.197, "formation_energy_eV_per_atom": -0.6, "structure_is_from": "the Materials Project"}, {"formula": "NH4CH2O2N", "space_group": "Ibam", "share_of_atoms": 0.18, "formation_energy_eV_per_atom": -0.731, "structure_is_from": "the Materials Project"}, {"formula": "C3H6N6", "space_group": "P2_1/c", "share_of_atoms": 0.123, "formation_energy_eV_per_atom": -0.23}, {"formula": "NH3", "space_group": "P2_13", "share_of_atoms": 0.066, "formation_energy_eV_per_atom": -0.365, "structure_is_from": "the Materials Project"}, {"formula": "Hg", "share_of_atoms": 0.016}], "energy_above_that_mixture_meV_per_atom": 231}, "structure": {"cell": {"a": 3.8, "b": 12.009, "c": 14.173, "alpha": 99.27, "beta": 90.89, "gamma": 90.61}, "sites": [["Hg", "1a", 0, 0, 0], ["C", "2i", -0.0024, 0.8959, 0.6616], ["C", "2i", 0.0158, 0.5637, 0.8015], ["C", "2i", 0.0369, 0.4776, 0.7216], ["C", "2i", 0.0421, 0.3037, 0.5709], ["C", "2i", 0.0741, 0.0953, 0.2415], ["C", "2i", 0.1016, 0.6321, 0.2733], ["C", "2i", 0.1281, 0.2075, 0.4042], ["C", "2i", 0.1332, 0.458, 0.1156], ["C", "2i", 0.1922, 0.4943, 0.6354], ["C", "2i", 0.1998, 0.4078, 0.5597], ["C", "2i", 0.1856, 0.0793, 0.7841], ["C", "2i", 0.2459, 0.6524, 0.1865], ["C", "2i", 0.2612, 0.5671, 0.1095], ["C", "2i", 0.2711, 0.0676, 0.6877], ["O", "2i", 0.3143, 0.2773, 0.3738], ["N", "2i", 0.0174, 0.2131, 0.4955], ["N", "2i", 0.0203, 0.9971, 0.8191], ["N", "2i", 0.1011, 0.717, 0.3494], ["N", "2i", 0.177, 0.9758, 0.6264], ["H", "2i", 0.1246, 0.8547, 0.4912], ["H", "2i", 0.1226, 0.6467, 0.7965], ["H", "2i", 0.1495, 0.3911, 0.0546], ["H", "2i", 0.2079, 0.1627, 0.2131], ["H", "2i", 0.2536, 0.1546, 0.8344], ["H", "2i", 0.3055, 0.5762, 0.63], ["H", "2i", 0.3144, 0.4175, 0.4924], ["H", "2i", 0.3432, 0.7363, 0.1818], ["H", "2i", 0.3736, 0.5843, 0.0435], ["H", "2i", 0.4214, 0.1331, 0.661], ["Br", "2i", 0.5657, 0.1709, 0.0259]], "relaxed_in": "r²SCAN+rVV10", "before_relaxation": {"source": "a measured one from the Crystallography Open Database", "space_group": "P-1", "cell": {"a": 3.933, "b": 12.278, "c": 14.441, "alpha": 99.28, "beta": 91.02, "gamma": 92.56}, "sites": [["Hg", "1a", 0, 0, 0], ["C", "2i", 0.002, 0.8907, 0.656], ["C", "2i", 0.025, 0.5591, 0.8024], ["C", "2i", 0.042, 0.4735, 0.723], ["C", "2i", 0.045, 0.3056, 0.5738], ["C", "2i", 0.068, 0.0992, 0.2493], ["C", "2i", 0.094, 0.6342, 0.2746], ["C", "2i", 0.122, 0.2126, 0.4091], ["C", "2i", 0.13, 0.4656, 0.1175], ["C", "2i", 0.195, 0.492, 0.6393], ["C", "2i", 0.198, 0.4076, 0.5634], ["C", "2i", 0.199, 0.0688, 0.7736], ["C", "2i", 0.24, 0.6575, 0.191], ["C", "2i", 0.256, 0.5732, 0.1159], ["C", "2i", 0.277, 0.0604, 0.6806], ["O", "2i", 0.298, 0.2809, 0.38], ["N", "2i", 0.014, 0.2168, 0.4993], ["N", "2i", 0.032, 0.9924, 0.8111], ["N", "2i", 0.098, 0.7181, 0.3499], ["N", "2i", 0.178, 0.9693, 0.6193], ["H", "2i", 0.0856, 0.8427, 0.4881], ["H", "2i", 0.1155, 0.6299, 0.8004], ["H", "2i", 0.1499, 0.411, 0.0654], ["H", "2i", 0.1866, 0.1566, 0.2272], ["H", "2i", 0.2697, 0.1336, 0.8131], ["H", "2i", 0.2947, 0.5611, 0.635], ["H", "2i", 0.2984, 0.4184, 0.5075], ["H", "2i", 0.3238, 0.7285, 0.1867], ["H", "2i", 0.3564, 0.5889, 0.0613], ["H", "2i", 0.3989, 0.118, 0.6597], ["Br", "2i", 0.4106, 0.1627, 0.0242]]}}, "measured": ["The calculation began from the structure of COD 7033845 (Dalton transactions, 2015, doi:10.1039/c4dt03518f)."], "notes_on_the_results": {"notes": ["DFT reaches this structure both by itself and after a learned potential has taken the relaxation's first steps. No distortion of lower symmetry was looked for, except any that an order of spins or orbitals brings, so the crystal may be unstable against one.", "The crystal's relaxation moved far from the starting structure.", "Its volume ends 7% smaller than in the measured structure from which it began. The calculation leaves out thermal and zero-point expansion.", "Through its 2 N and 4 Br, Hg shares edges with 2 Hg. That count leaves out C and O.", "The strongest bonds, judged by their lengths, form chains, and the shortest contact between those is H–H at 2.04 Å. Between atoms other than H it is C–N at 3.08 Å.", "The formation energy is relative to solid Hg, graphite, O₂ molecules, N₂ molecules, H₂ molecules and solid Br₂.", "No moments survive from a start with parallel spins.", "The band gap is direct, at the zone-boundary point k = (0, 0.5, −0.5). The conduction bands are as low at the zone-boundary point k = (0, 0, 0.5), to within 0.01 eV. Here k is in the reciprocal axes of the conventional cell."]}, "run_times": {"relaxation_and_ground_state": ["The learned potential PET-MAD, first guess at the structure, which DFT may not use (61 atoms): 47 s on 4 vCPUs (AMD EPYC).", "r²SCAN+rVV10 single point, 3 runs (61 atoms): from 8 s (12 k-points) to 17 s (16 k-points, spin-polarised) on 16 vCPUs, summing to 40 s.", "r²SCAN+rVV10 relaxation, 5 runs (61 atoms): from 13 s (16 k-points, 2 steps) to 61 s (16 k-points, 15 steps) on 16 vCPUs, summing to 2.5 min.", "r²SCAN+rVV10 single point with band energies, 2 runs (61 atoms, 16 k-points): 15 s (bands at 30 k-points) and 34 s (bands at 71 k-points) on 16 vCPUs (AMD EPYC).", "r²SCAN+rVV10+SOC single point with band energies (61 atoms, 12 k-points, bands at 12 k-points): 35 s on 16 vCPUs (AMD EPYC).", "Together these used 77 vCPU-minutes."]}}